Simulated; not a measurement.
{"formula": "C4H2N5NaO", "space_group": "P2_1/c", "property": "effective masses", "method": {"name": "r²SCAN+rVV10 without spin–orbit coupling or phonons, as the bare bands' conductivity masses, averaged over each edge's carriers at 300 K", "program": "The DFT code and BoltzTraP2 26.3.1"}, "notes": ["A carrier's mass is the harmonic mean over directions.", "The distance to the next band is the least at one k-point, among the states within 0.1 eV of the edge.", "A density-of-states mass gives the effective density of states at 300 K, and can lie under the conductivity mass where a band isn't parabolic.", "Values are capped at 50 mₑ. A heavier mass is only rough, and the interpolation's noise can make it far too light.", "Coordinates of k are in the reciprocal axes of the conventional cell.", "The remaining notes are on the crystal's structure and ground state.", "The gap in r²SCAN+rVV10 is typically 20 to 30% too narrow, by our tests."], "caution": "Some of these results are doubtful; see the notes after them.", "structure": {"cell": {"a": 3.569, "b": 20.327, "c": 9.602, "beta": 97.94}, "sites": [["Na", "4e", 0.1497, 0.1215, 0.1951], ["C", "4e", 0.0269, 0.1306, 0.7035], ["C", "4e", 0.0873, 0.1263, 0.5622], ["C", "4e", 0.111, 0.0853, 0.8133], ["C", "4e", 0.2661, 0.0219, 0.8105], ["O", "4e", 0.3789, 0.6935, 0.3482], ["N", "4e", 0.0094, 0.113, 0.9303], ["N", "4e", 0.1231, 0.684, 0.7416], ["N", "4e", 0.1298, 0.6718, 0.6069], ["N", "4e", 0.1416, 0.1224, 0.4466], ["N", "4e", 0.3911, 0.5304, 0.3057], ["H", "4e", 0.3025, 0.7365, 0.3074], ["H", "4e", 0.3457, 0.6978, 0.4472]], "relaxed_in": "r²SCAN+rVV10", "starting_structure": "a measured one from the Crystallography Open Database"}, "values": {"electron_mass_mₑ": 9.6, "electron_masses_by_direction_mₑ": {"along a": 3.6, "normal to the ab plane": 32, "along b": "over 50"}, "electron_mass_within_layers_mₑ": 6.4, "electron_density_of_states_mass_mₑ": 8.3, "effective_density_of_conduction_states_at_300_K_per_cm3": 6e+20, "conduction_bottom_at": "zone-boundary point k = (0, 0, 0.5)", "distance_to_the_next_conduction_band_eV": 0.0, "hole_mass_mₑ": 44, "hole_masses_by_direction_mₑ": {"along a": 20, "normal to the ab plane": "over 50", "along b": "over 50"}, "hole_mass_within_layers_mₑ": 32, "hole_density_of_states_mass_mₑ": 20, "effective_density_of_valence_states_at_300_K_per_cm3": 2.2e+21, "valence_top_at": "near k = (0.33, 0, 0.23)", "distance_to_the_next_valence_band_eV": 0.0}, "ground_state": {"method": "r²SCAN+rVV10", "program": "dft", "energy_above_hull_meV_per_atom": 321, "magnetic_order": "none"}, "notes_on_the_results": {"notes": ["Electrons, whose edge lies at the zone-boundary point k = (0, 0, 0.5): 3.57 mₑ along a, 31.9 normal to the ab plane and 470 along b, with a harmonic mean of 9.58. Within the layers the mass runs from 3.57 mₑ along a to 31.9 normal to the ab plane, with a harmonic mean of 6.43. Their density-of-states mass, with all bands and valleys, is 8.35 mₑ. Two bands meet at the edge.", "Holes, whose edge lies at a point near k = (0.33, 0, 0.23): 20.1 mₑ along a, 79 normal to the ab plane and 160 along b, with a harmonic mean of 43.6. Within the layers the mass runs from 20.1 mₑ along a to 79 normal to the ab plane, with a harmonic mean of 32.0, or 28.6 with the heavier counted as 50. Their density-of-states mass, with all bands and valleys, is 20.0 mₑ. At the edge's own wavevector, the next band lies 0.02 eV lower. Among the states within 0.1 eV of the edge, that vertical distance falls to zero.", "A check of the slopes at some points suggests that the interpolation makes the holes about 12% too heavy."], "on_the_method": {"known_error": "We have no test on bands as narrow as its electrons' and holes', whose masses depend strongly on the functional, and whose real carriers often hop as small polarons."}}, "run_times": {"this_property": ["r²SCAN+rVV10 single point with band energies, 5 runs (52 atoms, 16 k-points): from 10 s (bands at 1 k-point) to 80 s (bands at 320 k-points) on 16 vCPUs (AMD EPYC), summing to 3.6 min.", "BoltzTraP2, band interpolation and Boltzmann transport (52 atoms, 16 bands, 68 irreducible k-points): 6 s on 4 vCPUs (AMD EPYC).", "Together these used 57 vCPU-minutes."]}}